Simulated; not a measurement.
{"material": "V₃Rh on Ge(111)", "family": "metallic compounds on silicon and germanium", "design": {"semiconductor": "Ge", "face": "(111)", "contact": "V3Rh"}, "name": "V₃Rh on Ge(111)", "semiconductor": "Ge", "semiconductor_face": "(111)", "contact": "V3Rh", "contact_structure": "relaxed from COD 1538188", "contact_space_group": "Pm-3n", "spin": "none, so any magnetic order is left out", "terminating_element": null, "segregated_element": null, "method": "Periodic cells of alternating semiconductor and contact, each with two interfaces and its own orientation of the contact, which takes the strain. The learned potential PET-MAD chose each cell's endings and arrangement. Our DFT code then relaxed all but the semiconductor's middle in r²SCAN (PAW, 480 eV). A barrier joins r²SCAN's Fermi level to the bulk's HSE06 band edges through the electrostatic potential in that middle, with spin–orbit coupling in the valence edge. It and the interface energy are means of the cell's two interfaces. The interface energy is against the bulk semiconductor and the strained contact, whose strain energy is the learned potential's, at the chemical potentials given, and against the pure element for any added atoms. A relaxation has settled once its forces are under 0.12 eV/Å and the next step promises under 0.03 eV, or once they are under 0.35 eV/Å and two steps have gained under 0.03 eV.", "check_against_measurements": {"summary": "This method failed its comparison with measurements on such contacts. Against published barriers of 12 compound contacts on Si and Ge, half of them sputtered nitrides and most with one reading, it was 0.30 eV off (root mean square). The difference between two contacts was 0.36 eV off, which is worse than the 0.26 eV of predicting none, and had the right sign in only 7 of 18 pairs that differ by 0.2 eV or more. Three of the nitrides, including the worst miss, had an amorphous layer at the interface, which the calculation lacks, but it fails without them too. SiGe and interface energies are unchecked. So these values are this method's, and aren't known to be a real contact's.", "properties": {}}, "known_limit": "In the comparison with measurements, six of the seven contacts on Ge whose electron barriers were calculated under 0.35 eV measure 0.49 to 0.60 eV. So a low calculated electron barrier on Ge, or a high one for holes, is probably not a real contact's.", "notes": ["every interface is clean and at 0 K; the search lets the outer 3 to 4 Å of each crystal mix, which for a reactive metal can take up most or all of the contact, as that may be only 11 Å thick", "the search is short and can miss the lowest arrangement, and the barriers have no image lowering or band bending", "the k-mesh is shifted to leave out the zone's centre, so states at a band's very edge aren't sampled; a negative barrier means that the Fermi level lies in the band, and its size is rough", "VASP supplied the band edges' small steps from the k-mesh to the true extrema, and the spin–orbit shift"], "caution": "Some of these results are doubtful; see the notes after them.", "electron_barrier_eV": 0.59, "hole_barrier_eV": 0.06, "hse06_band_gap_eV": 0.65, "interface_energy_J_per_m2": 0.53, "values_are": "means over the cells", "cells_without_a_result": 0, "barrier_standard_error_eV": 0.16, "barrier_standard_error_is": "from the difference between a cell's two interfaces", "chemical_potentials_against_the_elements_eV": {"Ge": 0.0, "V": -0.24, "Rh": -0.73}, "cells": [{"contact_face": "(111)", "contact_strains_percent": [3.6, 3.6], "area_angstrom2": 41.8, "formula": "Ge45Rh13V27", "electron_barrier_eV": 0.52, "hole_barrier_eV": 0.13, "interface_energy_J_per_m2": 0.36, "rough_electron_barriers_at_the_semiconductors_upper_and_lower_faces_from_the_field_in_its_middle_eV": [0.83, 0.21], "depth_of_the_deepest_atom_whose_bonding_differs_from_the_bulks_angstrom": 4.1, "k_mesh": [4, 4, 1], "largest_force_eV_per_angstrom": 0.114, "relaxation_settled": true, "thickest_mixed_layer_angstrom": 1.8, "contact_atoms": 40, "contact_atoms_over_3.6_angstrom_from_the_semiconductors": 21, "structure_from_the_learned_potential": {"lattice_angstrom": [[0.0, 6.951, 0.0], [-6.02, -3.476, 0.0], [2.339, 0.903, 36.978]], "species": ["Rh", "V", "V", "V", "Rh", "V", "V", "V", "Rh", "Ge", "Ge", "Ge", "Rh", "Ge", "Ge", "Ge", "Ge", "Ge", "Ge", "Ge", "Ge", "Ge", "Ge", "Ge", "Ge", "Ge", "Ge", "Ge", "Ge", "Ge", "Ge", "Ge", "Ge", "Ge", "Ge", "Ge", "Ge", "Ge", "Ge", "Ge", "Ge", "Ge", "Ge", "Ge", "Ge", "Ge", "Ge", "Ge", "Ge", "Ge", "Ge", "Rh", "Rh", "Ge", "Ge", "Ge", "Ge", "Rh", "V", "V", "V", "Rh", "V", "V", "V", "Rh", "V", "V", "V", "Rh", "V", "V", "V", "Rh", "V", "V", "V", "Rh", "V", "V", "V", "Rh", "V", "V", "V"], "cartesian_positions_angstrom": [[-6.018, 1.165, -14.351], [-0.489, 0.26, -13.691], [-1.975, 2.932, -13.688], [-3.548, 0.309, -13.691], [-4.012, 4.642, -12.645], [-1.492, 5.523, -12.382], [-4.511, 2.019, -12.383], [-0.015, 2.909, -12.381], [-2.006, 1.167, -11.806], [-2.31, 3.486, -11.107], [-5.864, -3.204, -11.108], [-3.866, -0.256, -11.106], [-6.021, 1.171, -10.417], [-2.029, 3.483, -8.64], [-3.999, -0.03, -8.637], [-5.993, 3.495, -8.64], [-6.014, 1.158, -7.802], [-2.0, 1.158, -7.811], [-4.007, 4.633, -7.765], [-2.007, 1.158, -5.325], [-4.013, -2.317, -5.325], [0.0, 4.634, -5.325], [0.0, 2.317, -4.506], [-2.007, 5.793, -4.506], [-4.013, 2.317, -4.506], [0.0, 2.317, -2.048], [-2.007, -1.158, -2.048], [-4.013, 2.317, -2.048], [-4.013, 0.0, -1.229], [0.0, 6.951, -1.229], [-2.007, 3.476, -1.229], [-4.013, 0.0, 1.229], [0.0, 0.0, 1.229], [-2.007, 3.476, 1.229], [-2.007, 1.158, 2.048], [-4.013, 4.634, 2.048], [0.0, 4.634, 2.048], [-2.007, 1.158, 4.506], [-4.013, -2.317, 4.506], [0.0, 4.634, 4.506], [0.0, 2.317, 5.325], [-2.007, 5.793, 5.325], [-4.013, 2.317, 5.325], [-4.034, 2.335, 7.724], [-0.071, 2.265, 7.823], [-1.992, 5.77, 7.846], [-4.042, 0.007, 8.585], [-2.075, 3.452, 8.729], [-5.996, 3.395, 8.802], [-3.849, 1.333, 10.714], [-0.121, 2.034, 10.887], [-2.268, 3.15, 11.166], [-5.492, 3.132, 11.271], [-1.611, 5.492, 11.873], [-5.176, 0.959, 12.896], [-3.871, 3.895, 12.959], [-2.042, 1.415, 12.962], [-5.684, -1.445, 13.334], [-3.15, -0.59, 13.963], [-0.258, 6.437, 14.031], [-1.61, 3.86, 14.043], [-3.726, 2.057, 14.74], [-5.696, 0.31, 15.391], [-1.168, 1.185, 15.399], [-4.144, -2.265, 15.41], [-1.663, 5.547, 16.046], [-5.181, 2.949, 16.689], [-2.164, 2.934, 16.674], [-3.679, 0.307, 16.67], [-5.686, -1.41, 17.392], [-0.169, 4.664, 18.025], [-3.184, 4.685, 18.035], [-1.656, 0.331, 18.038], [-3.678, 2.065, 18.679], [-1.181, 2.946, 19.362], [-4.166, -0.533, 19.364], [-5.686, -3.161, 19.366], [-1.67, 5.542, 20.02], [-2.164, 1.217, 20.675], [-5.173, 1.182, 20.673], [-3.695, 3.803, 20.676], [-5.684, -1.407, 21.341], [-3.136, -0.571, 22.068], [-0.216, 6.399, 22.07], [-1.658, 3.856, 22.07]]}, "structure_relaxed_in_r2scan": {"lattice_angstrom": [[0.0, 6.951, 0.0], [-6.02, -3.476, 0.0], [2.344, 0.874, 36.919]], "species": ["Rh", "V", "V", "V", "Rh", "V", "V", "V", "Rh", "Ge", "Ge", "Ge", "Rh", "Ge", "Ge", "Ge", "Ge", "Ge", "Ge", "Ge", "Ge", "Ge", "Ge", "Ge", "Ge", "Ge", "Ge", "Ge", "Ge", "Ge", "Ge", "Ge", "Ge", "Ge", "Ge", "Ge", "Ge", "Ge", "Ge", "Ge", "Ge", "Ge", "Ge", "Ge", "Ge", "Ge", "Ge", "Ge", "Ge", "Ge", "Ge", "Rh", "Rh", "Ge", "Ge", "Ge", "Ge", "Rh", "V", "V", "V", "Rh", "V", "V", "V", "Rh", "V", "V", "V", "Rh", "V", "V", "V", "Rh", "V", "V", "V", "Rh", "V", "V", "V", "Rh", "V", "V", "V"], "cartesian_positions_angstrom": [[-6.021, 1.18, -14.296], [-0.485, 0.277, -13.666], [-1.986, 2.954, -13.654], [-3.55, 0.3, -13.653], [-4.011, 4.652, -12.688], [-1.502, 5.531, -12.321], [-4.494, 2.045, -12.33], [-0.007, 2.907, -12.338], [-2.002, 1.178, -11.824], [-2.335, 3.482, -11.078], [-5.852, -3.143, -11.09], [-3.832, -0.271, -11.084], [-5.997, 1.201, -10.423], [-2.072, 3.478, -8.623], [-4.029, -0.048, -8.63], [-6.022, 3.483, -8.632], [-6.037, 1.135, -7.793], [-2.025, 1.144, -7.815], [-4.037, 4.615, -7.756], [-2.007, 1.158, -5.325], [-4.013, -2.317, -5.325], [0.0, 4.634, -5.325], [0.0, 2.317, -4.506], [-2.007, 5.793, -4.506], [-4.013, 2.317, -4.506], [0.0, 2.317, -2.048], [-2.007, -1.158, -2.048], [-4.013, 2.317, -2.048], [-4.013, 0.0, -1.229], [0.0, 6.951, -1.229], [-2.007, 3.476, -1.229], [-4.013, 0.0, 1.229], [0.0, 0.0, 1.229], [-2.007, 3.476, 1.229], [-2.007, 1.158, 2.048], [-4.013, 4.634, 2.048], [0.0, 4.634, 2.048], [-2.007, 1.158, 4.506], [-4.013, -2.317, 4.506], [0.0, 4.634, 4.506], [0.0, 2.317, 5.325], [-2.007, 5.793, 5.325], [-4.013, 2.317, 5.325], [-4.016, 2.372, 7.728], [-0.068, 2.293, 7.798], [-1.983, 5.805, 7.856], [-4.034, 0.018, 8.586], [-2.038, 3.464, 8.707], [-5.97, 3.432, 8.789], [-3.854, 1.38, 10.695], [-0.134, 1.974, 10.865], [-2.219, 3.151, 11.144], [-5.501, 3.14, 11.295], [-1.618, 5.502, 11.929], [-5.202, 0.956, 12.89], [-3.842, 3.915, 12.93], [-2.052, 1.373, 12.925], [-5.698, -1.452, 13.318], [-3.162, -0.567, 13.985], [-0.243, 6.436, 14.052], [-1.617, 3.833, 14.066], [-3.711, 2.062, 14.766], [-5.686, 0.302, 15.389], [-1.161, 1.191, 15.4], [-4.179, -2.275, 15.394], [-1.673, 5.528, 16.018], [-5.198, 2.921, 16.698], [-2.17, 2.934, 16.68], [-3.663, 0.3, 16.661], [-5.683, -1.419, 17.373], [-0.173, 4.655, 18.016], [-3.177, 4.679, 18.028], [-1.646, 0.318, 18.026], [-3.678, 2.058, 18.687], [-1.182, 2.934, 19.344], [-4.17, -0.538, 19.346], [-5.675, -3.166, 19.346], [-1.673, 5.53, 20.012], [-2.149, 1.198, 20.666], [-5.178, 1.164, 20.664], [-3.694, 3.799, 20.671], [-5.686, -1.415, 21.331], [-3.138, -0.545, 22.035], [-0.189, 6.385, 22.034], [-1.686, 3.826, 22.031]]}}, {"contact_face": "(100)", "contact_strains_percent": [3.6, -0.4], "area_angstrom2": 69.7, "formula": "Ge76Rh16V57", "electron_barrier_eV": 0.65, "hole_barrier_eV": -0.0, "interface_energy_J_per_m2": 0.69, "k_mesh": [4, 4, 1], "largest_force_eV_per_angstrom": 0.061, "relaxation_settled": true, "thickest_mixed_layer_angstrom": 2.4, "contact_atoms": 73, "contact_atoms_over_3.6_angstrom_from_the_semiconductors": 40, "structure_from_the_learned_potential": {"lattice_angstrom": [[0.0, 6.951, 0.0], [-10.033, -3.476, 0.0], [-4.661, -2.374, 38.25]], "species": ["V", "V", "V", "Rh", "Ge", "V", "V", "Rh", "V", "V", "V", "V", "V", "V", "V", "Ge", "Ge", "Ge", "Rh", "Ge", "Ge", "Ge", "Ge", "Ge", "Ge", "Ge", "Ge", "Ge", "Ge", "Ge", "Ge", "Ge", "Ge", "Ge", "Ge", "Ge", "Ge", "Ge", "Ge", "Ge", "Ge", "Ge", "Ge", "Ge", "Ge", "Ge", "Ge", "Ge", "Ge", "Ge", "Ge", "Ge", "Ge", "Ge", "Ge", "Ge", "Ge", "Ge", "Ge", "Ge", "Ge", "Ge", "Ge", "Ge", "Ge", "Ge", "Ge", "Ge", "Ge", "Ge", "Ge", "Ge", "Ge", "Ge", "Ge", "Ge", "Ge", "Ge", "Ge", "Ge", "Ge", "Ge", "Ge", "Ge", "Ge", "Ge", "Ge", "Ge", "Ge", "V", "V", "V", "Ge", "V", "V", "V", "V", "Ge", "V", "V", "Rh", "V", "V", "V", "V", "V", "V", "V", "V", "V", "Rh", "Rh", "Rh", "V", "V", "V", "Rh", "Rh", "Rh", "V", "V", "V", "V", "V", "V", "V", "V", "V", "V", "V", "V", "V", "V", "V", "Rh", "Rh", "Rh", "V", "V", "V", "Rh", "Rh", "Rh", "V", "V", "V", "V", "V", "V"], "cartesian_positions_angstrom": [[-1.665, 1.614, -14.572], [-8.389, 1.6, -14.494], [-5.048, 5.077, -14.478], [-3.346, -0.13, -13.552], [-0.071, 3.388, -13.536], [-0.79, 5.906, -13.46], [-2.553, 4.153, -13.442], [-6.684, 3.317, -13.37], [-9.297, -2.669, -13.373], [-5.839, 0.775, -13.35], [-7.566, -0.918, -13.349], [-4.169, 2.454, -13.344], [-1.62, 1.48, -12.267], [-8.388, 1.575, -12.196], [-4.977, 5.108, -12.177], [-2.497, 5.843, -11.424], [-7.636, -2.582, -11.322], [-9.535, -0.776, -11.231], [-4.186, 0.654, -11.108], [-5.626, 2.69, -11.04], [-0.062, 6.576, -11.059], [-2.984, 3.184, -11.01], [-6.616, -0.05, -10.984], [-7.892, -0.002, -8.731], [-4.028, 0.07, -8.73], [-2.096, 3.466, -8.642], [-5.976, 3.402, -8.607], [-0.022, -0.007, -8.608], [-7.995, -2.332, -7.848], [-10.01, 1.121, -7.866], [-4.032, 4.71, -7.793], [-2.039, 1.152, -7.782], [-5.973, 1.136, -7.698], [-8.027, -2.317, -5.325], [-4.013, 4.634, -5.325], [-6.02, 1.158, -5.325], [0.0, 4.634, -5.325], [-2.007, 1.158, -5.325], [-6.02, -1.158, -4.506], [-2.007, 5.793, -4.506], [-4.013, 2.317, -4.506], [-8.027, 2.317, -4.506], [0.0, 2.317, -4.506], [-6.02, -1.158, -2.048], [-2.007, 5.793, -2.048], [-4.013, 2.317, -2.048], [-8.027, 2.317, -2.048], [0.0, 2.317, -2.048], [-4.013, 0.0, -1.229], [0.0, 6.951, -1.229], [-2.007, 3.476, -1.229], [-6.02, 3.476, -1.229], [-8.027, 0.0, -1.229], [-4.013, 0.0, 1.229], [0.0, 6.951, 1.229], [-2.007, 3.476, 1.229], [-6.02, 3.476, 1.229], [-8.027, 0.0, 1.229], [-2.007, 1.158, 2.048], [-8.027, -2.317, 2.048], [0.0, 4.634, 2.048], [-4.013, 4.634, 2.048], [-6.02, 1.158, 2.048], [-2.007, 1.158, 4.506], [-8.027, -2.317, 4.506], [0.0, 4.634, 4.506], [-4.013, 4.634, 4.506], [-6.02, 1.158, 4.506], [0.0, 2.317, 5.325], [-6.02, -1.158, 5.325], [-8.027, 2.317, 5.325], [-2.007, 5.793, 5.325], [-4.013, 2.317, 5.325], [-3.982, 2.336, 7.75], [-1.936, 5.859, 7.774], [-6.038, -1.158, 7.796], [-8.091, 2.336, 7.805], [-10.014, -1.296, 7.818], [-1.931, 3.511, 8.512], [-6.013, 3.446, 8.576], [-8.079, 0.005, 8.593], [-4.025, 0.014, 8.607], [-10.003, 3.401, 9.012], [-1.418, 4.274, 10.805], [-8.099, -2.618, 10.884], [-4.671, 0.876, 10.878], [-8.807, 0.019, 11.011], [-5.635, 3.462, 11.048], [-3.809, 5.365, 11.102], [-9.775, 2.593, 11.716], [-6.379, -0.811, 11.948], [-3.107, 2.674, 11.987], [-1.3, 0.938, 12.98], [-2.093, 5.338, 13.092], [-0.524, 3.508, 13.086], [-5.513, 1.8, 13.15], [-8.837, -1.616, 13.142], [-7.994, 1.053, 13.14], [-7.227, 3.548, 13.176], [-3.804, 0.096, 13.158], [-4.694, 4.424, 13.269], [-9.708, 2.706, 14.176], [-6.401, -0.732, 14.232], [-2.952, 2.636, 14.221], [-8.876, 0.092, 15.423], [-5.508, 3.554, 15.494], [-2.144, 0.077, 15.401], [-0.494, 1.811, 15.404], [-7.187, 1.852, 15.472], [-3.839, 5.296, 15.445], [-1.336, 4.43, 15.438], [-8.019, -2.512, 15.481], [-4.672, 0.955, 15.477], [-2.997, 2.692, 16.625], [-9.698, 2.693, 16.62], [-6.347, -0.78, 16.633], [-1.332, 0.957, 17.787], [-8.025, 0.953, 17.793], [-4.666, 4.439, 17.817], [-0.503, 3.558, 17.794], [-7.189, 3.558, 17.815], [-3.828, 0.082, 17.805], [-2.161, 5.306, 17.802], [-8.866, -1.638, 17.796], [-5.505, 1.829, 17.817], [-2.995, 2.694, 18.988], [-9.698, 2.695, 18.965], [-6.349, -0.777, 18.975], [-8.866, 0.091, 20.146], [-5.5, 3.568, 20.143], [-2.155, 0.089, 20.17], [-0.501, 1.835, 20.157], [-7.196, 1.83, 20.141], [-3.825, 5.315, 20.164], [-1.33, 4.441, 20.17], [-8.033, -2.512, 20.137], [-4.668, 0.956, 20.15], [-2.986, 2.703, 21.344], [-9.702, 2.694, 21.358], [-6.355, -0.776, 21.315], [-1.319, 0.966, 22.54], [-8.044, 0.96, 22.502], [-4.667, 4.448, 22.494], [-0.5, 3.563, 22.539], [-7.187, 3.563, 22.452], [-3.818, 0.083, 22.507], [-2.156, 5.294, 22.581], [-8.862, -1.63, 22.493], [-5.524, 1.86, 22.454]]}, "structure_relaxed_in_r2scan": {"lattice_angstrom": [[0.0, 6.951, 0.0], [-10.033, -3.476, 0.0], [-4.66, -2.397, 38.211]], "species": ["V", "V", "V", "Rh", "Ge", "V", "V", "Rh", "V", "V", "V", "V", "V", "V", "V", "Ge", "Ge", "Ge", "Rh", "Ge", "Ge", "Ge", "Ge", "Ge", "Ge", "Ge", "Ge", "Ge", "Ge", "Ge", "Ge", "Ge", "Ge", "Ge", "Ge", "Ge", "Ge", "Ge", "Ge", "Ge", "Ge", "Ge", "Ge", "Ge", "Ge", "Ge", "Ge", "Ge", "Ge", "Ge", "Ge", "Ge", "Ge", "Ge", "Ge", "Ge", "Ge", "Ge", "Ge", "Ge", "Ge", "Ge", "Ge", "Ge", "Ge", "Ge", "Ge", "Ge", "Ge", "Ge", "Ge", "Ge", "Ge", "Ge", "Ge", "Ge", "Ge", "Ge", "Ge", "Ge", "Ge", "Ge", "Ge", "Ge", "Ge", "Ge", "Ge", "Ge", "Ge", "V", "V", "V", "Ge", "V", "V", "V", "V", "Ge", "V", "V", "Rh", "V", "V", "V", "V", "V", "V", "V", "V", "V", "Rh", "Rh", "Rh", "V", "V", "V", "Rh", "Rh", "Rh", "V", "V", "V", "V", "V", "V", "V", "V", "V", "V", "V", "V", "V", "V", "V", "Rh", "Rh", "Rh", "V", "V", "V", "Rh", "Rh", "Rh", "V", "V", "V", "V", "V", "V"], "cartesian_positions_angstrom": [[-1.679, 1.602, -14.605], [-8.394, 1.581, -14.513], [-5.048, 5.079, -14.505], [-3.363, -0.14, -13.538], [-0.08, 3.368, -13.522], [-0.786, 5.879, -13.368], [-2.556, 4.141, -13.414], [-6.673, 3.318, -13.367], [-9.287, -2.67, -13.39], [-5.83, 0.785, -13.357], [-7.567, -0.877, -13.354], [-4.199, 2.434, -13.327], [-1.619, 1.432, -12.31], [-8.402, 1.602, -12.217], [-4.992, 5.098, -12.213], [-2.547, 5.857, -11.392], [-7.633, -2.566, -11.316], [-9.594, -0.8, -11.198], [-4.198, 0.67, -11.114], [-5.621, 2.731, -10.982], [-0.054, 6.634, -11.039], [-2.979, 3.144, -10.997], [-6.6, -0.07, -10.979], [-7.886, 0.017, -8.708], [-4.039, 0.087, -8.711], [-2.093, 3.499, -8.636], [-5.975, 3.418, -8.558], [-0.028, 0.007, -8.586], [-8.001, -2.321, -7.848], [-10.001, 1.127, -7.874], [-4.03, 4.725, -7.784], [-2.044, 1.172, -7.786], [-5.977, 1.148, -7.692], [-8.027, -2.317, -5.325], [-4.013, 4.634, -5.325], [-6.02, 1.158, -5.325], [0.0, 4.634, -5.325], [-2.007, 1.158, -5.325], [-6.02, -1.158, -4.506], [-2.007, 5.793, -4.506], [-4.013, 2.317, -4.506], [-8.027, 2.317, -4.506], [0.0, 2.317, -4.506], [-6.02, -1.158, -2.048], [-2.007, 5.793, -2.048], [-4.013, 2.317, -2.048], [-8.027, 2.317, -2.048], [0.0, 2.317, -2.048], [-4.013, 0.0, -1.229], [0.0, 6.951, -1.229], [-2.007, 3.476, -1.229], [-6.02, 3.476, -1.229], [-8.027, 0.0, -1.229], [-4.013, 0.0, 1.229], [0.0, 6.951, 1.229], [-2.007, 3.476, 1.229], [-6.02, 3.476, 1.229], [-8.027, 0.0, 1.229], [-2.007, 1.158, 2.048], [-8.027, -2.317, 2.048], [0.0, 4.634, 2.048], [-4.013, 4.634, 2.048], [-6.02, 1.158, 2.048], [-2.007, 1.158, 4.506], [-8.027, -2.317, 4.506], [0.0, 4.634, 4.506], [-4.013, 4.634, 4.506], [-6.02, 1.158, 4.506], [0.0, 2.317, 5.325], [-6.02, -1.158, 5.325], [-8.027, 2.317, 5.325], [-2.007, 5.793, 5.325], [-4.013, 2.317, 5.325], [-3.976, 2.373, 7.75], [-1.937, 5.885, 7.79], [-6.037, -1.136, 7.808], [-8.092, 2.361, 7.813], [-10.018, -1.272, 7.82], [-1.927, 3.533, 8.528], [-6.008, 3.466, 8.551], [-8.074, 0.025, 8.591], [-4.03, 0.056, 8.567], [-9.999, 3.426, 8.998], [-1.393, 4.316, 10.806], [-8.109, -2.644, 10.909], [-4.622, 0.843, 10.876], [-8.849, -0.115, 10.992], [-5.654, 3.404, 11.013], [-3.83, 5.31, 11.072], [-9.792, 2.608, 11.788], [-6.352, -0.857, 11.954], [-3.083, 2.656, 11.969], [-1.3, 0.929, 12.995], [-2.121, 5.305, 13.079], [-0.511, 3.49, 13.058], [-5.529, 1.772, 13.098], [-8.849, -1.625, 13.15], [-8.001, 1.004, 13.108], [-7.223, 3.492, 13.144], [-3.775, 0.045, 13.143], [-4.7, 4.363, 13.232], [-9.708, 2.679, 14.181], [-6.392, -0.776, 14.207], [-2.954, 2.592, 14.217], [-8.888, 0.045, 15.395], [-5.51, 3.533, 15.47], [-2.158, 0.038, 15.38], [-0.484, 1.801, 15.402], [-7.171, 1.837, 15.441], [-3.852, 5.223, 15.414], [-1.325, 4.411, 15.425], [-8.022, -2.544, 15.464], [-4.68, 0.923, 15.437], [-2.99, 2.666, 16.614], [-9.699, 2.667, 16.596], [-6.36, -0.797, 16.605], [-1.328, 0.926, 17.774], [-8.035, 0.943, 17.77], [-4.67, 4.413, 17.796], [-0.492, 3.531, 17.77], [-7.181, 3.536, 17.784], [-3.831, 0.052, 17.772], [-2.172, 5.287, 17.773], [-8.873, -1.652, 17.772], [-5.509, 1.802, 17.786], [-2.996, 2.677, 18.959], [-9.698, 2.674, 18.94], [-6.349, -0.795, 18.947], [-8.87, 0.073, 20.131], [-5.505, 3.541, 20.122], [-2.165, 0.063, 20.147], [-0.492, 1.805, 20.139], [-7.189, 1.807, 20.122], [-3.821, 5.3, 20.142], [-1.334, 4.415, 20.14], [-8.023, -2.534, 20.109], [-4.666, 0.937, 20.126], [-2.994, 2.669, 21.304], [-9.7, 2.684, 21.31], [-6.35, -0.801, 21.271], [-1.322, 0.938, 22.507], [-8.04, 0.951, 22.487], [-4.677, 4.419, 22.468], [-0.503, 3.544, 22.502], [-7.185, 3.561, 22.434], [-3.817, 0.038, 22.484], [-2.156, 5.242, 22.546], [-8.856, -1.65, 22.456], [-5.544, 1.87, 22.437]]}}], "notes_on_the_results": {"notes": ["the chemical potentials given are in the middle of the range that the two crystals allow; the search could add or remove atoms at those, as if from a reservoir, and the interface energy includes what that gained; had the two crystals been their only source, with pure elements left over, the same cells would give about 0.9 J/m², or less if those elements reacted in turn", "at electron barriers under 0.28 eV the Fermi level is inside r²SCAN's own conduction band, whose electrons may hold the barrier up", "at hole barriers under 0.02 eV the Fermi level is inside r²SCAN's own valence band, whose holes may hold the barrier up", "in all of its cells the two crystals have mixed, so the interface isn't abrupt: the barrier there is that of the mixed layer found, and not of the contact's own crystal and face, and the interface energy includes the heat of that reaction, as far as this thin cell and short search let it go"]}, "run_times": ["structure search with the learned potential PET-MAD, 2 runs (85 to 149 atoms): 434 to 964 s each on 16 vCPUs (AMD EPYC).", "r²SCAN relaxation in our DFT code, 2 runs (85 to 149 atoms): 107 to 252 s each on 16 vCPUs (Intel Xeon).", "r²SCAN single point in our DFT code (85 atoms): 196 s on 16 vCPUs (AMD EPYC).", "r²SCAN single point in our DFT code (149 atoms): 195 s on 60 vCPUs (AMD EPYC)."]}